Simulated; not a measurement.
{"conductor": "Ru (hcp)", "boundary": "(10-11)[1-210] symmetric tilt boundary", "disorientation_deg": 58, "guest": "S", "series": ["The resistance that guests add to the (10-11)[1-210] symmetric tilt boundary of Ru (hcp)", "The resistance that S adds to conductors' grain boundaries"], "method": "Landauer transmission at zero bias between two semi-infinite perfect crystals, from plane-wave PAW DFT in our DFT code, in r²SCAN, PBEsol and LAK (the meta-GGA of Lebeda, Aschebrock and Kümmel), all on one structure. The junction's potential comes from a slab of 46 atoms, with about 15 Å or more of each crystal, k-points that span 38 Å or more, a Gaussian smearing of 0.1 eV and no search for lower electronic states. Each crystal's potential comes from a bulk run of its own. The plane waves fade out smoothly around 450 eV in r²SCAN, 360 eV in PBEsol and 570 eV in LAK. The conductance per area, G, is averaged over the electrons' energies at 300 K, with the atoms at rest, and is summed over 1,487 inequivalent k-points in r²SCAN, which the program refined. With G₁ and G₂ the perfect crystals' ballistic conductances, the specific resistance is 1/G − (1/G₁ + 1/G₂)/2, a formula that takes the arriving electrons' directions to be randomised. 1 fΩ m² is 10⁻¹⁵ Ω m². Those sizes and methods are of the cell with 7.6 guests per nm². The clean boundary has the same cutoffs, in its own repeat.", "structure_found_by": "The clean boundary is flat, ordered and at 0 K. 1,969 trials on interatomic potentials, ranked by the learned potential PET-MAD, proposed its forms. r²SCAN relaxed the best in a periodic bicrystal, whose boundaries are about 14 Å apart, and this is the lowest that ended soundly, or the simplest that ties with it. It was then set between two perfect crystals at r²SCAN's lattice, which were held at the offset of that bicrystal's grains, and r²SCAN relaxed the 19 Å between them again, in a slab with about 7 Å or more of each. At 1.52 guests per nm², a learned potential proposed the guest's sites, r²SCAN relaxed 5 of them, and the lowest sound one was taken. Each denser cell starts from that site in a smaller repeat, with no new search, so it needn't be the lowest form at its coverage, and whether it would form wasn't calculated. Every cell was relaxed as a bicrystal with guests at one of its two boundaries, whose grains could part and slide, and then between perfect crystals as the clean one was. The guests are an ordered array, and not a random one. The dilute guest had no moment over 0.1 μB, so no cell has spin.", "tests": "On 15 ordered grain boundaries in 11 conductors, 25 Å of each crystal in the slab changed the resistance by at most 0.5%. Relaxing a region about 10 Å thicker around each of those boundaries changed its resistance by at most 2%. As a second code, SIESTA with TBtrans repeated 200 of our smaller ordered boundaries in PBEsol, on the same structures and by the same formula. Of those, 95 had a guest, and 183 were drawn at random. It gave no result on 2 more. Our DFT code's whole resistance differed from SIESTA's by a median 1.3%, and by at most 20%. In seven null tests, in which the guest was the host's own atom in a shaken supercell, the resistance came within 1.5% of the clean boundary's, and our margin for a real change is twice that. Without the refined run, what the guests add in the main method moved by a median 0.2% of the clean boundary's resistance, and by at most 3%, in 51 cells of 19 cases. A null test at copper's coherent twin was then 3.6% off, so without that run the margin is 7% at a boundary that reflects under a tenth.", "lab_check": "We found no usable measurement of what a known amount of an impurity adds to a boundary's resistance. On elemental metals' clean boundaries this method missed its lab check, as in earlier studies, since real polycrystals resisted up to several times as much.", "the_dilute_site": {"about": "In r²SCAN, PBEsol and RPBE, on r²SCAN's structures, scaled to each method's lattice, at a fixed length and at 0 K. A negative energy favours the boundary over the guest's lowest site in the bulk. In 20 tests, twice the area moved such an energy by about 0.04 eV on average (3 to 6% of the mean size), and by 0.2 eV at most. The lab check above isn't of these energies.", "sort": "in place of Ru", "distance_from_the_boundary's_plane_A": 0.0, "segregation_energy_eV": {"r²SCAN": -1.06, "PBEsol": -1.11, "RPBE": -0.96}}, "by_coverage": [{"guests_per_nm2": 1.52, "guests'_spacing_along_their_rows_and_between_those_A": [8.3, 7.9], "doubts": ["Some of these results are doubtful; see the notes after them."], "results": {"r²SCAN": {"specific_resistance_fOhm_m2": 0.477, "conductance_per_fOhm_m2": 0.9149, "perfect_crystal's_ballistic_conductance_per_fOhm_m2": 1.62, "percent_of_channels_reflected": 43.7, "program's_estimate_of_the_k_sum's_error_in_the_conductance_percent": 0.8}, "PBEsol": {"specific_resistance_fOhm_m2": 0.477, "conductance_per_fOhm_m2": 0.9126, "perfect_crystal's_ballistic_conductance_per_fOhm_m2": 1.62, "percent_of_channels_reflected": 43.6, "program's_estimate_of_the_k_sum's_error_in_the_conductance_percent": 0.8}, "LAK": {"specific_resistance_fOhm_m2": 0.483, "conductance_per_fOhm_m2": 0.9119, "perfect_crystal's_ballistic_conductance_per_fOhm_m2": 1.63, "percent_of_channels_reflected": 44.0, "program's_estimate_of_the_k_sum's_error_in_the_conductance_percent": 0.8}}, "clean_boundary's_specific_resistance_fOhm_m2": {"r²SCAN": 0.284, "PBEsol": 0.284, "LAK": 0.288}, "added_resistance_fOhm_m2": {"r²SCAN": 0.193, "PBEsol": 0.194, "LAK": 0.195}, "added_as_percent_of_the_clean": {"r²SCAN": 68, "PBEsol": 68, "LAK": 68}, "agreement": "All 3 methods with a value have it raise the resistance, by 68%.", "in_r²SCAN": {"guest's_neighbours_within_1.25_times_its_shortest_bonds_A": {"Ru": [2.41, 2.42, 2.42, 2.47, 2.49, 2.5, 2.66, 2.82, 2.85, 2.85]}, "widening_over_the_clean_boundary_A": -0.03, "grains'_slide_from_the_start_A": 0.0, "largest_change_in_a_distance_under_3.5_A_from_the_start_A": 0.01, "guest's_Bader_charge_e": -0.61}, "notes_on_the_results": {"doubts": ["In r²SCAN and PBEsol and LAK this cell or the clean one lacks the second, refined self-consistent run, so their difference is less sure."]}}, {"guests_per_nm2": 2.53, "guests'_spacing_along_their_rows_and_between_those_A": [6.3, 6.2], "doubts": ["Some of these results are doubtful; see the notes after them."], "results": {"r²SCAN": {"specific_resistance_fOhm_m2": 0.595, "conductance_per_fOhm_m2": 0.8261, "perfect_crystal's_ballistic_conductance_per_fOhm_m2": 1.62, "percent_of_channels_reflected": 49.1, "program's_estimate_of_the_k_sum's_error_in_the_conductance_percent": 0.8}, "PBEsol": {"specific_resistance_fOhm_m2": 0.597, "conductance_per_fOhm_m2": 0.8226, "perfect_crystal's_ballistic_conductance_per_fOhm_m2": 1.62, "percent_of_channels_reflected": 49.1, "program's_estimate_of_the_k_sum's_error_in_the_conductance_percent": 0.7}, "LAK": {"specific_resistance_fOhm_m2": 0.598, "conductance_per_fOhm_m2": 0.8251, "perfect_crystal's_ballistic_conductance_per_fOhm_m2": 1.63, "percent_of_channels_reflected": 49.3, "program's_estimate_of_the_k_sum's_error_in_the_conductance_percent": 0.7}}, "clean_boundary's_specific_resistance_fOhm_m2": {"r²SCAN": 0.284, "PBEsol": 0.284, "LAK": 0.288}, "added_resistance_fOhm_m2": {"r²SCAN": 0.31, "PBEsol": 0.313, "LAK": 0.31}, "added_as_percent_of_the_clean": {"r²SCAN": 109, "PBEsol": 110, "LAK": 108}, "agreement": "All 3 methods with a value have it raise the resistance, by 108% to 110%.", "in_r²SCAN": {"guest's_neighbours_within_1.25_times_its_shortest_bonds_A": {"Ru": [2.41, 2.41, 2.43, 2.49, 2.49, 2.53, 2.54, 2.83, 2.83, 2.86]}, "widening_over_the_clean_boundary_A": -0.05, "grains'_slide_from_the_start_A": 0.0, "largest_change_in_a_distance_under_3.5_A_from_the_start_A": 0.16, "guest's_Bader_charge_e": -0.61}, "notes_on_the_results": {"doubts": ["In r²SCAN and PBEsol and LAK this cell or the clean one lacks the second, refined self-consistent run, so their difference is less sure."]}}, {"guests_per_nm2": 7.6, "guests'_spacing_along_their_rows_and_between_those_A": [2.7, 4.9], "doubts": ["Some of these results are doubtful; see the notes after them."], "results": {"r²SCAN": {"specific_resistance_fOhm_m2": 0.796, "conductance_per_fOhm_m2": 0.7083, "perfect_crystal's_ballistic_conductance_per_fOhm_m2": 1.62, "percent_of_channels_reflected": 56.4, "program's_estimate_of_the_k_sum's_error_in_the_conductance_percent": 0.7}, "PBEsol": {"specific_resistance_fOhm_m2": 0.81, "conductance_per_fOhm_m2": 0.7004, "perfect_crystal's_ballistic_conductance_per_fOhm_m2": 1.62, "percent_of_channels_reflected": 56.7, "program's_estimate_of_the_k_sum's_error_in_the_conductance_percent": 0.7}, "LAK": {"specific_resistance_fOhm_m2": 0.791, "conductance_per_fOhm_m2": 0.7114, "perfect_crystal's_ballistic_conductance_per_fOhm_m2": 1.63, "percent_of_channels_reflected": 56.3, "program's_estimate_of_the_k_sum's_error_in_the_conductance_percent": 0.7}}, "clean_boundary's_specific_resistance_fOhm_m2": {"r²SCAN": 0.284, "PBEsol": 0.284, "LAK": 0.288}, "added_resistance_fOhm_m2": {"r²SCAN": 0.512, "PBEsol": 0.526, "LAK": 0.503}, "added_as_percent_of_the_clean": {"r²SCAN": 180, "PBEsol": 185, "LAK": 175}, "agreement": "All 3 methods with a value have it raise the resistance, by 175% to 185%.", "in_r²SCAN": {"guest's_neighbours_within_1.25_times_its_shortest_bonds_A": {"Ru": [2.19, 2.25, 2.25, 2.74, 2.74, 2.74, 2.74], "S": [2.7, 2.7]}, "widening_over_the_clean_boundary_A": -0.18, "grains'_slide_from_the_start_A": 0.01, "largest_change_in_a_distance_under_3.5_A_from_the_start_A": 0.89, "guest's_Bader_charge_e": -0.46}, "notes_on_the_results": {"doubts": ["From its start at the searched site the grains slid by 0.0 Å, and neighbours' distances changed by up to 0.9 Å. So the boundary has changed its form, and the added resistance includes that.", "In r²SCAN and PBEsol and LAK this cell or the clean one lacks the second, refined self-consistent run, so their difference is less sure."]}}], "the_boundary": {"about": "In r²SCAN, for the clean boundary in the periodic bicrystal. A bond joins atoms within 3.24 Å. An atom is disturbed if its neighbours lie, as a root mean square, over a tenth of the shortest bond from their places in either grain.", "lattice_constants_A": [2.704, 2.704, 4.262], "energy_J_m2": 0.591, "excess_volume_A3_per_A2": 0.06, "repeat's_area_A2": 13.2, "the_boundary's_plane_is": "a mirror", "disturbed_atoms_per_nm2": 15.2, "net_bonds_missing_per_nm2": 0.0, "shortest_distances_A": {"bicrystal": {"Ru–Ru": 2.53}, "bulk": {"Ru–Ru": 2.64}}}, "structure_at_7.6_guests_per_nm2": {"guest's_place_among_the_atoms_between_counted_from_0": 9, "repeat_in_the_plane_A": [[2.7041, 0.0, 0.0], [-1.352, 4.8633, 0.0]], "lower_crystal": {"fills_the_heights_below_A": 5.164, "vectors_A": [[-2.7041, 0.0, 0.0], [-1.3521, -4.8633, 0.0], [1.352, 1.1277, 2.0524]], "atoms_A": [["Ru", -1.991, 5.599, 6.361], ["Ru", -0.639, 4.107, 8.071]]}, "atoms_between_A": [["Ru", 0.713, 2.981, 6.015], ["Ru", 2.065, 0.737, 6.365], ["Ru", -0.64, 4.116, 8.072], ["Ru", 0.712, 1.869, 8.404], ["Ru", 2.064, 0.385, 10.111], ["Ru", -0.64, 2.994, 10.486], ["Ru", 0.712, 1.539, 12.193], ["Ru", 0.712, 4.12, 12.475], ["Ru", -0.64, 2.693, 14.341], ["S", 2.064, 0.506, 14.341], ["Ru", 0.712, 4.119, 16.207], ["Ru", 0.712, 1.538, 16.489], ["Ru", -0.64, 2.993, 18.196], ["Ru", 2.065, 0.384, 18.571], ["Ru", 0.713, 1.868, 20.277], ["Ru", -0.639, 4.115, 20.61], ["Ru", 2.065, 0.736, 22.317], ["Ru", 0.713, 2.98, 22.666]], "upper_crystal": {"fills_the_heights_above_A": 23.518, "vectors_A": [[2.7041, 0.0, 0.0], [1.3521, 4.8633, 0.0], [-1.352, -1.1277, 2.0524]], "atoms_A": [["Ru", -0.639, 4.106, 20.611], ["Ru", -1.991, 5.598, 22.321]]}}, "run_times": ["r²SCAN relaxation between two leads, in our DFT code, 2 runs (30 atoms): 27 to 49 s each on 16 vCPUs (AMD EPYC).", "r²SCAN relaxation of a bicrystal and its third vector, in our DFT code, 2 runs (84 to 140 atoms): 115 to 260 s each on 32 vCPUs (AMD EPYC, Intel Xeon).", "r²SCAN relaxation of a bicrystal and its third vector, in our DFT code, 2 runs (84 to 140 atoms): 11 to 19 s each on one H200.", "r²SCAN relaxation between two leads, in our DFT code, 2 runs (90 to 150 atoms): 214 to 765 s each on 32 vCPUs (AMD EPYC, Intel Xeon).", "r²SCAN transmission in our DFT code, 2 runs (138 to 230 atoms): 1,349 to 5,943 s each on 32 vCPUs (Intel Xeon).", "PBEsol transmission in our DFT code, 2 runs (138 to 230 atoms): 1,297 to 4,141 s each on 32 vCPUs (AMD EPYC, Intel Xeon).", "LAK transmission in our DFT code, in which at least one calculation stopped for want of memory (230 atoms): 2,955 s on 32 vCPUs (Intel Xeon).", "LAK transmission in our DFT code (230 atoms): 270 s on one H100.", "r²SCAN transmission in our DFT code, 2 runs (46 atoms): 617 to 694 s each on 16 vCPUs (AMD EPYC, Intel Xeon).", "PBEsol transmission in our DFT code, 2 runs (46 atoms): 540 to 813 s each on 16 vCPUs (AMD EPYC, Intel Xeon).", "LAK transmission in our DFT code, 2 runs (46 atoms): 641 to 653 s each on 16 vCPUs (AMD EPYC, Intel Xeon).", "LAK transmission in our DFT code (138 atoms): 2,085 s on 32 vCPUs (Intel Xeon).", "r²SCAN relaxation of a bicrystal and its third vector, in our DFT code, 2 runs (28 atoms): 25 to 69 s each on 16 vCPUs (AMD EPYC)."]}